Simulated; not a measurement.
{"formula": "NiCu2Al4", "space_group": "I4/mmm", "property": "electric field gradients and quadrupole couplings", "method": {"name": "r²SCAN", "program": "our DFT code", "known_error": "In our tests on 74 crystals, 83 quadrupole couplings of various elements lay typically 10% from the measured ones, and within 25% four times in five, though small ones can be far off."}, "notes": ["The gradients are for atoms at rest. Vzz is the tensor's principal value of largest size. A coupling is the size of eQVzz/h, for the isotope's tabulated quadrupole moment Q (Stone, IAEA, INDC(NDS)-0833, 2021).", "The gradient at Ni is less sure than the known error says. In our repeats of gradients over 0.3 × 10²¹ V/m² that passed our other checks, our DFT code's and VASP's sizes differed by over a quarter at 17 of 48 sites of Ni and 12 of 44 of Ir, against 4% of all others."], "caution": "Some of these results are doubtful; see the notes after them.", "values": {"sites": {"Ni": {"Vzz_1e21_V_per_m2": -1.62, "asymmetry": 0.0, "isotope": "61Ni", "quadrupole_coupling_size_MHz": 6.36, "highest_NQR_line_MHz": 3.18}, "Cu": {"Vzz_1e21_V_per_m2": -2.18, "asymmetry": 0.72, "Vzz_axis": "at right angles to c", "isotope": "63Cu", "quadrupole_coupling_size_MHz": 11.6, "highest_NQR_line_MHz": 6.28}, "Al": {"Vzz_1e21_V_per_m2": 2.35, "asymmetry": 0.34, "isotope": "27Al", "quadrupole_coupling_size_MHz": 8.33, "highest_NQR_line_MHz": 2.44}}}, "structure": {"cell": {"a": 5.747, "c": 5.85}, "sites": [["Ni", "2a", 0, 0, 0], ["Cu", "4c", 0, 0.5, 0], ["Al", "8f", 0.25, 0.25, 0.25]], "relaxed_in": "r²SCAN", "starting_structure": "a calculated one from the Alexandria database"}, "ground_state": {"method": "r²SCAN", "program": "our DFT code", "energy_above_hull_meV_per_atom": 93, "magnetic_order": "none"}, "notes_on_the_results": {"notes": ["By Löwdin's projections, Cu's d orbitals hold 9.70 electrons, and dxy + dx²−y² − (dxz + dyz)/2 − dz² is +0.01, with z along the axis of Vzz. These counts move charge from anions to cations, so they compare only between sites with like neighbours, and to about 0.03 electron. A positive imbalance makes Vzz more positive, but uneven p orbitals, which aren't counted, often outweigh it.", "At Ni and Al, a coarser mesh of k-points may change the gradient by up to a quarter, or by 0.04 × 10²¹ V/m² where it is small."]}, "run_times": {"this_property": ["Our DFT code, r²SCAN single point with electric field gradients (7 atoms, 16×16×16 k-mesh): 13 s on 16 vCPUs (Intel Xeon).", "Our DFT code, r²SCAN single point with electric field gradients (7 atoms, 1,944 k-points): 49 s on 4 vCPUs (Intel Xeon).", "Our DFT code, r²SCAN single point (7 atoms, 864 k-points): 21 s on 4 vCPUs (Intel Xeon).", "Together these used 8.1 vCPU-minutes."]}}